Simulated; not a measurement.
{"formula": "SiO2", "space_group": "P6/mcc", "property": "refractive index and optical absorption", "method": {"name": "r²SCAN by independent particles, moved to HSE06's gap, without excitons, local fields, phonons or spin–orbit coupling", "program": "dft", "known_error": "In our tests on 54 crystals with direct gaps over 1.2 eV, it missed the refractive index measured below the gap by 3% on average, while Abbe numbers were about a quarter too high, and absorption near the edge was often only half the measured."}, "notes": ["The onsets share the error of HSE06's gap. In our tests on 19 crystals other than halides to which it gave over 6 eV, HSE06 missed the measured gap, mostly an edge of absorption, by 0.65 eV on average, and was usually too narrow.", "The remaining notes are on the crystal's structure and ground state.", "The gap in r²SCAN is typically 20 to 30% too narrow, by our tests."], "caution": "The crystal's structure or ground state is in some doubt; see the notes after the results.", "values": {"refractive_index_at_long_wavelengths": 1.36, "electronic_permittivity": 1.84, "refractive_index_at_589_nm": 1.36, "birefringence_at_long_wavelengths": 0.001, "birefringence_at_589_nm": 0.001, "abbe_number": 87, "onset_of_direct_absorption_at_1_per_μm_eV": 9.04, "onset_above_band_gap_eV": 1.63, "onset_of_direct_absorption_at_10_per_μm_eV": 9.53, "direct_absorption_at_589_nm_per_μm": 0, "efficiency_of_an_ideal_solar_cell_0.5_μm_thick_by_direct_absorption_percent": 0.0}, "measured": ["Measured on SiO2 (α-quartz, P3121): electronic permittivity 2.4.", "Measured on SiO2 (phase not stated): electronic permittivity 2.3 (from n squared).", "Measured on SiO2 (phase not stated): electronic permittivity 2.37.", "Measured on SiO2 (quartz, P3121): refractive index 1.553 (at 589.3 nm, 293 K).", "Measured on SiO2 (amorphous, fused silica glass): refractive index 1.458 (at 589 nm).", "Measured on SiO2 (phase not stated): refractive index 1.55 (average index).", "Measured on SiO2 (quartz, P3121): size of the birefringence 0.0091 (single crystal, at 600 nm).", "Measured on SiO2 (quartz (amethyst), P3121): size of the birefringence 0.009 (single crystal).", "Measured on SiO2 (quartz, P3121): size of the birefringence 0.009 (amethyst quartz)."], "structure": {"cell": {"a": 13.808, "c": 8.553}, "sites": [["Si", "24m", 0.1229, 0.4558, 0.1874], ["O", "12j", 0.3669, 0, 0.25], ["O", "12k", 0.2096, 0.4192, 0.25], ["O", "12k", 0.4202, 0.8404, 0.25], ["O", "12l", 0.1223, 0.4564, 0]], "relaxed_in": "r²SCAN", "starting_structure": "a calculated one from the Materials Project"}, "ground_state": {"method": "r²SCAN", "program": "dft", "energy_above_hull_meV_per_atom": 21, "magnetic_order": "none"}, "notes_on_the_results": {"notes": ["Every transition is moved up by 1.08 eV, which makes the least direct gap 7.40 eV, as in HSE06. That is also its band gap.", "The transition across r²SCAN's least direct gap, at Γ, is forbidden or nearly so: its Kane energy 2|p|²/m is under 0.01 eV. The first transition at that point whose mean Kane energy is 1 eV or more lies 2.00 eV higher.", "Direct absorption that is under 1 per μm, but can still matter in a thick piece, begins at the least direct gap of 7.40 eV.", "The polarisations' onsets lie close together: their spread, from where one reaches 1 per μm to where all do, is 0.03 eV.", "Up to 14 eV, the mean ε₂, smoothed by 0.1 eV, has peaks of 2.1 at 11.8 eV and 1.8 at 13.7 eV.", "The remaining notes are on the crystal's structure and ground state.", "The crystal lies 21 meV per atom above another structure of this formula, a measured one (COD 9005017) in space group P3_221."]}, "run_times": {"this_property": ["HSE06 single point with band energies (72 atoms, 2×2×2 k-mesh, bands at 2 k-points): 48 s on 32 vCPUs (AMD EPYC).", "r²SCAN single point with independent-particle optics (72 atoms, 16 k-points, 483 bands, k·p interpolation between the k-points): 96 s on 16 vCPUs (AMD EPYC).", "r²SCAN single point with independent-particle optics (72 atoms, 16 k-points, 1 k-point for the optics, 176 empty bands): 54 s on 16 vCPUs (AMD EPYC).", "Together these used 66 vCPU-minutes."]}}